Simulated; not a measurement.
{"formula": "LiLa2Te4", "space_group": "P2_1/m", "property": "band gap", "method": {"name": "HSE06, without phonons or spin–orbit coupling, but for the values that name the coupling", "program": "dft", "known_error": "In our tests HSE06 closed several narrow gaps, of up to 0.3 eV, and an optical one of 0.75 eV. A zero can also be false where the real crystal has a lower symmetry."}, "notes": ["The calculation keeps the crystal's symmetry, so it could miss a gap that needs orbitals or charges to order, or atoms to pair."], "structure": {"cell": {"a": 7.718, "b": 6.406, "c": 9.11, "beta": 107.19}, "sites": [["Li", "2e", 0.2309, 0.25, 0.1825], ["La", "2e", 0.7584, 0.25, 0.0657], ["La", "2e", 0.7626, 0.25, 0.5643], ["Te", "2e", 0.0681, 0.25, 0.8878], ["Te", "2e", 0.0708, 0.25, 0.397], ["Te", "4f", 0.485, 0.0067, 0.746]], "relaxed_in": "r²SCAN+rVV10", "starting_structure": "a calculated one from the Alexandria database"}, "values": {"band_gap_eV": 0.0, "band_gap_with_spin_orbit_eV": 0.0}, "ground_state": {"method": "r²SCAN+rVV10", "program": "dft", "energy_above_hull_meV_per_atom": 59, "band_gap_eV": 0.0, "band_gap_with_spin_orbit_eV": 0.0, "magnetic_order": "none"}, "notes_on_the_results": {"notes": ["When HSE06 is made self-consistent with spin–orbit coupling, there is still no gap."]}, "run_times": {"this_property": ["HSE06 single point with band energies (14 atoms, 36 k-points, bands at 6 k-points): 4.9 min on 32 vCPUs (AMD EPYC).", "r²SCAN+SOC single point with band energies (14 atoms, 72 k-points, with a search for the band edges): 42 min on 16 vCPUs (AMD EPYC).", "HSE06+SOC single point with band energies (14 atoms, 36 k-points, bands at 1 k-point): 50 min on 32 vCPUs (Intel Xeon).", "r²SCAN single point (14 atoms, 24 k-points): 8 s on 4 vCPUs (AMD EPYC).", "r²SCAN single point (14 atoms, 200 k-points): 24 s on 16 vCPUs (AMD EPYC).", "r²SCAN single point with band energies (14 atoms, 120 k-points, bands at 175 k-points): 51 s on 16 vCPUs (AMD EPYC).", "Together these used 41 vCPU-hours."]}}